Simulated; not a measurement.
{"formula": "Sr3Al2P4", "space_group": "C2/c", "property": "effective masses", "method": {"name": "r²SCAN without spin–orbit coupling or phonons, as the bare bands' conductivity masses, averaged over each edge's carriers at 300 K", "program": "The DFT code and BoltzTraP2 26.3.1", "known_error": "In our tests against HSE06 with spin–orbit coupling, r²SCAN's mean masses were 8% off for the electrons of 12 semiconductors and 13% off for the holes of nine, which were mostly too light."}, "notes": ["A carrier's mass is the harmonic mean over directions.", "The distance to the next band is the least at one k-point, among the states within 0.1 eV of the edge.", "The remaining notes are on the crystal's structure and ground state.", "The gap in r²SCAN is typically 20 to 30% too narrow, by our tests."], "caution": "The crystal's structure or ground state is in some doubt; see the notes after the results.", "structure": {"cell": {"a": 13.198, "b": 10.184, "c": 6.682, "beta": 91.23}, "sites": [["Sr", "4e", 0, 0.0983, 0.25], ["Sr", "8f", 0.1225, 0.3692, 0.5427], ["Al", "8f", 0.2051, 0.1231, 0.9197], ["P", "8f", 0.1186, 0.3224, 0.0238], ["P", "8f", 0.1609, 0.0789, 0.579]], "relaxed_in": "r²SCAN", "starting_structure": "a calculated one from the Materials Project"}, "values": {"electron_mass_mₑ": 0.76, "electron_masses_by_direction_mₑ": {"at 6° from the normal to the ab plane": 0.6, "along b": 0.63, "at 6° from a": 1.5}, "electron_density_of_states_mass_mₑ": 0.82, "effective_density_of_conduction_states_at_300_K_per_cm3": 1.9e+19, "conduction_bottom_at": "Γ", "distance_to_the_next_conduction_band_eV": 0.09, "hole_mass_mₑ": 0.5, "hole_masses_by_direction_mₑ": {"at 7° from the normal to the ab plane": 0.23, "along b": 0.97, "at 7° from a": 1.6}, "hole_density_of_states_mass_mₑ": 0.65, "effective_density_of_valence_states_at_300_K_per_cm3": 1.3e+19, "valence_top_at": "Γ", "distance_to_the_next_valence_band_eV": 0.33}, "ground_state": {"method": "r²SCAN", "program": "dft", "energy_above_hull_meV_per_atom": 0, "magnetic_order": "none"}, "notes_on_the_results": {"notes": ["The remaining notes are on the crystal's structure and ground state.", "Learned potentials relaxed some other structures of this formula and put them higher, and DFT didn't calculate them, so one may still be lower."]}, "run_times": {"this_property": ["r²SCAN single point with band energies, 6 runs (18 atoms, 24 k-points): from 10 s (bands at 37 k-points) to 54 s (bands at 264 k-points) on 16 vCPUs, summing to 3.5 min.", "BoltzTraP2, band interpolation and Boltzmann transport (18 atoms, 6 bands, 737 irreducible k-points): 16 s on 4 vCPUs (Intel Xeon).", "Together these used 57 vCPU-minutes."]}}